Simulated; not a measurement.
{"formula": "K6SBr2Cl2", "space_group": "C2/m", "property": "relaxed structure and formation energy", "method": {"name": "r²SCAN+rVV10", "program": "dft"}, "notes": ["A learned potential took the relaxation's first steps, and DFT finished it. No distortion of lower symmetry was looked for, except any that an order of spins or orbitals brings, so the crystal may be unstable against one.", "The hull is built from a list of measured and predicted phases of these elements, in the same method. Most of those were relaxed by a learned potential and then loosely by DFT, which in a few left the potential's cell as it was.", "A label such as K1 counts that element's sites, in the structure's order.", "The formation energy is relative to bcc K, orthorhombic S₈, solid Br₂ and Cl₂ molecules.", "Our list of phases has no other structure of this formula, so none was compared.", "The gap in r²SCAN+rVV10 is typically 20 to 30% too narrow, by our tests."], "values": {"formation_energy_eV_per_atom": -1.834, "energy_above_hull_meV_per_atom": 64, "cohesive_energy_eV_per_atom": 3.12, "band_gap_eV": 2.09, "gap_is_direct": true, "least_direct_gap_eV": 2.09, "density_g_per_cm3": 2.06, "volume_Å3_per_atom": 36.52, "magnetic_order": "none", "dimensions_of_bonding": 3, "is_polar": false, "nearest_neighbours_Å": {"K–S": 2.97, "K–Cl": 3.08, "K–Br": 3.29}, "neighbours": {"K1": "1 S at 2.97 Å, 2 Cl at 3.13 Å and 2 Br at 3.32 Å [KSCl₂Br₂ square pyramid]", "K2": "1 S at 3.06 Å, 2 Cl at 3.08 and 3.21 Å and 2 Br at 3.29 and 3.32 Å [KSCl₂Br₂ square pyramid]", "S": "6 K (2 at 2.97 and 4 at 3.06 Å)", "Br": "6 K (2 at 3.29 and 4 at 3.32 Å)", "Cl": "6 K (2 at 3.08, 2 at 3.13 and 2 at 3.21 Å)"}, "shortest_distances_of_other_pairs_Å": {"K–K": 4.0}, "lowest_mixture_of_other_formulas": [{"formula": "KBr", "space_group": "Fm-3m", "share_of_atoms": 0.364, "formation_energy_eV_per_atom": -1.979, "structure_is_from": "the Materials Project"}, {"formula": "KCl", "space_group": "Fm-3m", "share_of_atoms": 0.364, "formation_energy_eV_per_atom": -2.288, "structure_is_from": "the Materials Project"}, {"formula": "K2S", "space_group": "Fm-3m", "share_of_atoms": 0.273, "formation_energy_eV_per_atom": -1.27, "structure_is_from": "the Materials Project"}], "energy_above_that_mixture_meV_per_atom": 64}, "structure": {"cell": {"a": 7.926, "b": 13.602, "c": 7.936, "beta": 110.09}, "sites": [["K", "4i", 0.2299, 0, 0.7723], ["K", "8j", 0.2244, 0.1704, 0.2151], ["S", "2a", 0, 0, 0], ["Br", "4h", 0, 0.1763, 0.5], ["Cl", "4g", 0, 0.3425, 0]], "relaxed_in": "r²SCAN+rVV10", "before_relaxation": {"source": "a calculated one from the Alexandria database", "space_group": "C2/m", "cell": {"a": 8.146, "b": 13.795, "c": 8.159, "beta": 110.51}, "sites": [["K", "4i", 0.2253, 0, 0.7794], ["K", "8j", 0.2201, 0.1702, 0.2144], ["S", "2a", 0, 0, 0], ["Br", "4h", 0, 0.1762, 0.5], ["Cl", "4g", 0, 0.3428, 0]]}}, "notes_on_the_results": {"notes": ["No moments survive from a start with parallel spins.", "The band gap is direct, at Γ. The valence bands are as high at the zone-boundary point k = (0, 1, 0), to within 0.01 eV. Here k is in the reciprocal axes of the conventional cell."], "on_the_method": {"known_error": "On compounds with a large volume per atom in our tests, it missed measured formation enthalpies by 0.06 eV per atom and volumes by 1.7% on average. Its competing phases and elements may have used any of our builds. Put on one zero, their energies agreed within 0.13 meV per atom in nine of ten, but about one magnetic run in fifty ended in another state."}}, "run_times": {"relaxation_and_ground_state": ["The learned potential PET-MAD, first guess at the structure, which DFT may not use (11 atoms): 10 s on 4 vCPUs (Intel Xeon).", "r²SCAN+rVV10 single point (11 atoms, 3×3×3 k-mesh, spin-polarised): 17 s on 4 vCPUs (Intel Xeon).", "r²SCAN+rVV10 relaxation, 2 runs (11 atoms): 10 s (96 k-points, 2 steps) and 12 s (3×3×3 k-mesh, 6 steps) on 16 vCPUs (Intel Xeon).", "r²SCAN+rVV10 single point with band energies (11 atoms, 3×3×3 k-mesh, bands at 80 k-points): 13 s on 16 vCPUs (Intel Xeon).", "r²SCAN+rVV10 single point with band energies (11 atoms, 3×3×3 k-mesh, bands at 18 k-points): 16 s on 4 vCPUs (Intel Xeon).", "Together these used 12 vCPU-minutes."]}}